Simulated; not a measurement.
{"formula": "C12H11N5O2S", "space_group": "P-1", "property": "relaxed structure and formation energy", "method": {"name": "r²SCAN+rVV10", "program": "dft", "known_error": "On molecular and organic crystals with hydrogen in our tests, none with a Hubbard U, it put 14 formation energies 0.1 eV per atom below their measured enthalpies, and made volumes 5% too small, on average. Its competing phases and elements may have used any of our builds. Put on one zero, their energies agreed within 0.13 meV per atom in nine of ten, but about one magnetic run in fifty ended in another state."}, "notes": ["The hull is built from a list of measured and predicted phases of these elements, in the same method. Most of those were relaxed by a learned potential and then loosely by DFT, which in a few left the potential's cell as it was.", "The formation energy leaves out zero-point energy, which matters with so much hydrogen, and in our tests those of compounds rich in N–H bonds lay 0.06 to 0.19 eV per atom below their measured enthalpies.", "The cohesive energy is relative to free atoms, and not to free molecules.", "An organic compound can lie far above the hull and still keep, since its bonds change only over high barriers.", "The groups are judged by their atoms' distances, and leave out bonds to metals.", "A label such as C1 counts that element's sites, in the structure's order.", "The formation energy is relative to graphite, H₂ molecules, O₂ molecules, N₂ molecules and orthorhombic S₈.", "Our list of phases has no other structure of this formula, so none was compared.", "In a crystal of molecules, the gap in r²SCAN+rVV10 was typically 35 to 45% narrower than by G₀W₀ in our tests."], "structure": {"cell": {"a": 7.184, "b": 8.491, "c": 10.707, "alpha": 88.05, "beta": 79.96, "gamma": 78.01}, "sites": [["C", "2i", 0.0198, 0.0529, 0.2835], ["C", "2i", 0.0336, 0.219, 0.46], ["C", "2i", 0.0505, 0.1429, 0.8718], ["C", "2i", 0.0711, 0.834, 0.6217], ["C", "2i", 0.0869, 1.0003, 0.8047], ["C", "2i", 0.2181, 0.99, 0.2745], ["C", "2i", 0.2322, 0.1593, 0.4465], ["C", "2i", 0.2335, 0.2454, 0.0212], ["C", "2i", 0.2719, 0.3444, 0.5966], ["C", "2i", 0.3125, 0.3729, 0.9449], ["C", "2i", 0.3233, 0.0421, 0.355], ["C", "2i", 0.467, 0.5221, 0.1779], ["H", "2i", 0.0408, 0.6964, 0.4653], ["H", "2i", 0.0593, 0.7485, 0.126], ["H", "2i", 0.0994, 0.301, 0.0816], ["H", "2i", 0.163, 0.3191, 0.6754], ["H", "2i", 0.2263, 0.79, 0.6092], ["H", "2i", 0.2081, 0.4471, 0.5427], ["H", "2i", 0.2906, 0.9027, 0.2013], ["H", "2i", 0.3369, 0.182, 0.0785], ["H", "2i", 0.3331, 0.7078, 0.8291], ["H", "2i", 0.3945, 0.3722, 0.6323], ["H", "2i", 0.4769, -0.004, 0.3481], ["O", "2i", 0.3495, 0.2077, 0.5169], ["O", "2i", 0.4997, 0.3387, 0.885], ["N", "2i", 0.1956, 0.1261, 0.9394], ["N", "2i", 0.2262, 0.5181, 0.9257], ["N", "2i", 0.2506, 0.9077, 0.8372], ["N", "2i", 0.3169, 0.9838, 0.9183], ["N", "2i", 0.3639, 0.5827, 0.8486], ["S", "2i", 0.2599, 0.5021, 0.2633]], "relaxed_in": "r²SCAN+rVV10", "before_relaxation": {"source": "a measured one from the Crystallography Open Database", "space_group": "P-1", "cell": {"a": 7.216, "b": 8.604, "c": 11.103, "alpha": 88.84, "beta": 80.75, "gamma": 78.3}, "sites": [["C", "2i", 0.0189, 0.0575, 0.2834], ["C", "2i", 0.0325, 0.2209, 0.455], ["C", "2i", 0.0558, 0.1392, 0.8647], ["C", "2i", 0.0704, 0.8315, 0.626], ["C", "2i", 0.0873, 0.9967, 0.8037], ["C", "2i", 0.2149, 0.9967, 0.2771], ["C", "2i", 0.2266, 0.1612, 0.4454], ["C", "2i", 0.2347, 0.2428, 0.0128], ["C", "2i", 0.2761, 0.343, 0.5897], ["C", "2i", 0.3115, 0.3697, 0.9407], ["C", "2i", 0.3175, 0.0472, 0.3573], ["C", "2i", 0.471, 0.5252, 0.1754], ["H", "2i", 0.0292, 0.7043, 0.4847], ["H", "2i", 0.0418, 0.773, 0.1401], ["H", "2i", 0.1173, 0.2895, 0.0663], ["H", "2i", 0.1622, 0.3324, 0.6445], ["H", "2i", 0.2014, 0.7914, 0.6193], ["H", "2i", 0.2474, 0.4327, 0.5381], ["H", "2i", 0.277, 0.9208, 0.2178], ["H", "2i", 0.3269, 0.1917, 0.0633], ["H", "2i", 0.3438, 0.6738, 0.828], ["H", "2i", 0.3727, 0.3586, 0.6359], ["H", "2i", 0.4478, 0.0049, 0.3525], ["O", "2i", 0.3432, 0.2057, 0.518], ["O", "2i", 0.4966, 0.3363, 0.8818], ["N", "2i", 0.196, 0.1245, 0.9328], ["N", "2i", 0.2259, 0.5127, 0.926], ["N", "2i", 0.2449, 0.9035, 0.8394], ["N", "2i", 0.3119, 0.9812, 0.9176], ["N", "2i", 0.3632, 0.5774, 0.8528], ["S", "2i", 0.2674, 0.5041, 0.2563]]}}, "values": {"formation_energy_eV_per_atom": -0.051, "energy_above_hull_meV_per_atom": 298, "cohesive_energy_eV_per_atom": 4.92, "band_gap_eV": 2.91, "gap_is_direct": false, "least_direct_gap_eV": 2.98, "density_g_per_cm3": 1.53, "volume_Å3_per_atom": 10.15, "magnetic_order": "none", "covalent_groups_of_non_metals_per_formula_unit": {"C12H11N5O2S": 1}, "dimensions_of_bonding": 0, "is_polar": false, "nearest_neighbours_Å": {"H–N": 1.06, "C–H": 1.08, "C–N": 1.29, "N–N": 1.31, "C–O": 1.35, "C–C": 1.38, "C–S": 1.64}, "neighbours": {"C1": "3 C (2 at 1.40 and 1 at 1.45 Å)", "C2, C4, C6 and C11": "1 H at 1.08 to 1.09 Å and 2 C at 1.38 to 1.40 Å (C–C–C 119 to 121°)", "C3": "1 H at 1.08 Å, 1 N at 1.35 Å and 1 C at 1.38 Å (N–C–C 105°)", "C5": "1 N at 1.36 Å and 2 C at 1.38 and 1.45 Å", "C7": "1 O at 1.35 Å and 2 C at 1.40 Å", "C8": "2 H at 1.09 Å (110° apart), 1 N at 1.46 Å and 1 C at 1.48 Å (N–C–C 111°)", "C9": "3 H at 1.09 Å and 1 O at 1.42 Å", "C10": "1 N at 1.29 Å, 1 O at 1.36 Å and 1 C at 1.48 Å", "C12": "1 N at 1.34 Å, 1 O at 1.38 Å (N–C–O 104°) and 1 S at 1.64 Å", "H1, H2, H3, H4, H5, H6, H7, H8, H10 and H11": "1 C at 1.08 to 1.09 Å", "H9": "1 N at 1.06 Å, facing 1 N at 1.68 Å (N–H···N 165°)", "O1 and O2": "2 C at 1.35 to 1.42 Å (106 to 118° apart)", "N1": "1 N at 1.33 Å and 2 C at 1.35 and 1.46 Å", "N2 and N3": "1 C at 1.29 to 1.36 Å and 1 N at 1.31 to 1.37 Å (C–N–N 104 to 111°)", "N4": "2 N at 1.31 and 1.33 Å (106° apart)", "N5": "1 H at 1.06 Å, 1 C at 1.34 Å and 1 N at 1.37 Å (C–N–N 112°)", "S": "1 C at 1.64 Å"}, "lowest_mixture_of_other_formulas": [{"formula": "NH4CH2O2N", "space_group": "Ibam", "share_of_atoms": 0.355, "formation_energy_eV_per_atom": -0.731, "structure_is_from": "the Materials Project"}, {"formula": "C", "share_of_atoms": 0.317}, {"formula": "C3H6N6", "space_group": "P2_1/c", "share_of_atoms": 0.188, "formation_energy_eV_per_atom": -0.23}, {"formula": "(NH4)2S5", "space_group": "P2_1/c", "share_of_atoms": 0.081, "formation_energy_eV_per_atom": -0.3, "structure_is_from": "the Materials Project"}, {"formula": "(NH4)2S", "space_group": "Fm-3m", "share_of_atoms": 0.059, "formation_energy_eV_per_atom": -0.377, "structure_is_from": "OQMD"}], "energy_above_that_mixture_meV_per_atom": 298}, "measured": ["Measured at an unlisted temperature: a = 7.216 Å, b = 8.604 Å, c = 11.103 Å, α = 88.84°, β = 80.75° and γ = 78.30° (Acta Crystallographica E, 2006; COD 2210996). The relaxed volume is 5.6% smaller. In the measured cell, the relaxed fractional coordinates put every atom but H within 0.10 Å of its measured place, and every H within 0.36 Å. A measured place of H is often rough, above all where it was found with X-rays, which hardly see H and put it too near the atom that it is bonded to."], "notes_on_the_results": {"notes": ["DFT reaches this structure both by itself and after a learned potential has taken the relaxation's first steps. No distortion of lower symmetry was looked for, except any that an order of spins or orbitals brings, so the crystal may be unstable against one.", "Its volume ends 6% smaller than in the measured structure from which it began. The calculation leaves out thermal and zero-point expansion.", "The strongest bonds, judged by their lengths, form separate C₁₂H₁₁O₂N₅S groups, and the shortest contact between those is H–N at 1.68 Å. Between atoms other than H it is N–N at 2.71 Å.", "No moments survive from a start with parallel spins.", "The band gap is indirect, from the zone-boundary point k = (0, 0.5, −0.5) to the zone-boundary point k = (0.5, 0.5, 0). The least direct gap lies at the zone-boundary point k = (0.5, 0.5, 0). Here k is in the reciprocal axes of the conventional cell."]}, "run_times": {"relaxation_and_ground_state": ["The learned potential PET-MAD, first guess at the structure, which DFT may not use (62 atoms): 61 s on 4 vCPUs (AMD EPYC).", "r²SCAN+rVV10 single point, 2 runs (62 atoms, spin-polarised): 30 s (18 k-points) and 36 s (12 k-points) on 16 vCPUs (Intel Xeon).", "r²SCAN+rVV10 relaxation, 4 runs (62 atoms): from 28 s (12 k-points, 17 steps) to 60 s (12 k-points, 16 steps) on 16 vCPUs, summing to 2.6 min.", "r²SCAN+rVV10 single point with band energies, 2 runs (62 atoms, 18 k-points): 39 s (bands at 67 k-points) and 45 s (bands at 95 k-points) on 16 vCPUs (Intel Xeon).", "Together these used 85 vCPU-minutes."]}}